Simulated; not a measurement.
{"formula": "Ba2Ir4Sn5", "space_group": "Cmcm", "property": "electric field gradients and quadrupole couplings", "method": {"name": "r²SCAN", "program": "dft", "known_error": "These runs use's own PAW data, which differ from the ground state's."}, "notes": ["The gradients are for atoms at rest. Vzz is the tensor's principal value of largest size. A coupling is the size of eQVzz/h, for the isotope's tabulated quadrupole moment Q (Stone, IAEA, INDC(NDS)-0833, 2021). A site's number counts its element's sites in the structure's order.", "Spin–orbit coupling is left out, which can move the gradients at and beside Ir and Sn. In our tests it moved some heavy elements' by next to nothing, and Bi's in Bi₂Se₃ by over half.", "The remaining notes are on the crystal's structure and ground state.", "In an intermetallic compound, boride, carbide or silicide of a transition metal, the gap in r²SCAN can be too wide as well as too narrow."], "caution": "The crystal's structure or ground state is in some doubt; see the notes after the results.", "structure": {"cell": {"a": 12.046, "b": 7.206, "c": 12.353}, "sites": [["Ba", "8e", 0.202, 0, 0], ["Ir", "8f", 0, 0.3085, 0.1395], ["Ir", "8g", 0.1171, 0.646, 0.25], ["Sn", "4c", 0, 0.9798, 0.25], ["Sn", "8f", 0, 0.3342, 0.5695], ["Sn", "8g", 0.1939, 0.304, 0.25]], "relaxed_in": "r²SCAN", "starting_structure": "a guess, made by putting other elements into another crystal's structure, and relaxing or resizing it with learned potentials"}, "values": {"sites": {"Ba": {"Vzz_1e21_V_per_m2": 11.6, "asymmetry": 0.19, "isotope": "137Ba", "quadrupole_coupling_size_MHz": 66.5, "highest_NQR_line_MHz": 33.4}, "Ir1": {"Vzz_1e21_V_per_m2": -15.6, "asymmetry": 0.61, "Vzz_axis": "along its bonds to Ir and Sn", "isotope": "191Ir", "quadrupole_coupling_size_MHz": 307, "highest_NQR_line_MHz": 163}, "Ir2": {"Vzz_1e21_V_per_m2": -17.6, "asymmetry": 0.65, "Vzz_axis": "along a (towards a neighbouring Ir)", "isotope": "191Ir", "quadrupole_coupling_size_MHz": 347, "highest_NQR_line_MHz": 185}, "Sn1": {"Vzz_1e21_V_per_m2": -19.0, "asymmetry": 0.56}, "Sn2": {"Vzz_1e21_V_per_m2": -29.2, "asymmetry": 0.61}, "Sn3": {"Vzz_1e21_V_per_m2": -29.6, "asymmetry": 0.35}}}, "ground_state": {"method": "r²SCAN", "program": "dft", "energy_above_hull_meV_per_atom": 0, "magnetic_order": "none"}, "notes_on_the_results": {"notes": ["By Löwdin's projections in the DFT code, Ir1's d orbitals hold 8.17 electrons, and dxy + dx²−y² − (dxz + dyz)/2 − dz² is +0.05, with z along the axis of Vzz; Ir2's d orbitals hold 8.16 electrons, and dxy + dx²−y² − (dxz + dyz)/2 − dz² is −0.01, with z along the axis of Vzz. These counts move charge from anions to cations, so they compare only between sites with like neighbours, and to about 0.03 electron. A positive imbalance makes Vzz more positive, but uneven p orbitals, which aren't counted, often outweigh it.", "The gradient at Ir1 and Ir2 is less sure than the known error says.", "The remaining notes are on the crystal's structure and ground state.", "The ground state's band edges weren't searched for again with spin–orbit coupling, so its gap with that may be too wide."]}, "run_times": {"this_property": ["r²SCAN single point with electric field gradients (22 atoms, 81 k-points): 68 s on 4 vCPUs (Intel Xeon).", "r²SCAN single point (22 atoms, 81 k-points): 14 s on 16 vCPUs (AMD EPYC).", "Together these used 8.3 vCPU-minutes."]}}